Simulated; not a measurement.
{"formula": "InTe", "space_group": "Fm-3m", "property": "the optical frequencies, with the atoms that move in each", "method": {"name": "lattice dynamics at Γ, starting from the crystal as relaxed in PBE", "program": "our DFT code", "run_in": "PBE", "as_run": ["Our DFT code calculated the vibrations at Γ by perturbation theory in PBE, for the relaxed crystal."], "in_general": "The harmonic frequencies at the zone centre of the primitive cell are calculated in the ground state's own method and magnetic order, for a metal or an insulator. They leave out the longitudinal shift, anharmonicity and the rest of the zone, so they can't show that a crystal is stable. Against 15 or more crystals' measurements, r²SCAN's and HSE06's highest frequency was typically 2 or 3% off, more if soft. Our DFT code gives the force constants, or VASP the forces on displaced atoms, from which our own scripts take them. The scripts impose the crystal's symmetry and the acoustic sum rule, and find the modes."}, "notes": ["Our DFT code calculated the vibrations at Γ by perturbation theory in PBE, for the relaxed crystal."], "structure": {"cell": {"a": 6.289}, "sites": [["In", "4a", 0, 0, 0], ["Te", "4b", 0.5, 0.5, 0.5]], "relaxed_in": "PBE", "starting_structure": "a measured one from the Crystallography Open Database"}, "values": {"lowest_optical_vibration_at_Γ_in_cm⁻¹": 77, "highest_vibration_at_Γ_without_the_longitudinal_shift_in_cm⁻¹": 77}, "notes_on_the_results": {"notes": ["Optical vibrations at Γ in cm⁻¹: 77 (×3). Its kinetic energy is 53% In and 47% Te.", "Each element's frequency in cm⁻¹, if one of its atoms moved in every primitive cell, all in step, with the other atoms held, as a root mean square over sites and directions: In 56 and Te 53. The root mean square of all the frequencies at Γ, with the three acoustic ones as zero, is 54 cm⁻¹."]}, "run_times": {"this_calculation": ["Our DFT code, PBE DFPT Γ-point phonons with their ground state (2 atoms, 15×15×15 k-mesh): 34 s on 4 vCPUs (Intel Xeon)."]}}